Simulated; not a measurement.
{"material": "amorphous Si₈₄B₁₆ oxynitride with 83% N", "nominal_atomic_percent": {"B": 6.79, "N": 47.78, "O": 9.79, "Si": 35.64}, "how_its_cells_were_made": "The learned potential PET-MAD-S 1.6 cooled 6 melts of about 99 atoms (starting temperature 3800 to 4300 K) at 110 to 120 K/ps, with its pressure corrected to DFT's, to 45% of their starting temperature, and then to 300 K in a few ps. VASP, in r²SCAN+rVV10 without spin, then relaxed each glass's atoms and volume at 0 K. Springs kept the hot anions from pairing. So fast a quench leaves more disorder than a real glass has, and the composition may really crystallise or unmix.", "caution": "Some of these results are doubtful; see the notes after them.", "cell": "Number 3 of 6. One cell's values scatter about the glass's.", "atoms_in_the_cell": {"B": 6, "N": 46, "O": 10, "Si": 35}, "structure": {"method": "A learned potential's quench, last relaxed in r²SCAN+rVV10 by our DFT code.", "cubic_cell_side_angstrom": 10.36, "positions_angstrom": {"B": [[2.79, 7.51, 0.45], [3.7, 7.01, 6.18], [1.57, 0.68, 5.88], [5.7, 1.41, 4.66], [9.85, 7.28, 2.87], [7.48, 3.01, 3.88]], "N": [[2.6, 3.14, 0.05], [4.31, 3.17, 7.1], [0.53, 10.07, 2.67], [0.94, 9.76, 5.41], [1.9, 6.32, 0.64], [1.46, 4.99, 3.12], [8.91, 0.73, 1.72], [7.52, 5.19, 0.56], [4.78, 4.89, 9.42], [3.44, 8.56, 1.19], [2.42, 6.35, 5.56], [2.23, 3.56, 5.36], [5.32, 6.76, 0.77], [3.07, 9.38, 3.87], [0.67, 6.89, 8.65], [5.04, 2.25, 9.7], [6.75, 8.83, 7.34], [5.67, 8.79, 2.41], [0.88, 1.57, 0.87], [8.57, 2.94, 6.72], [0.45, 1.54, 6.26], [8.33, 0.09, 5.86], [8.84, 4.83, 8.6], [4.04, 1.26, 1.58], [5.58, 9.77, 9.93], [5.53, 0.07, 5.13], [2.51, 5.05, 8.03], [8.73, 8.31, 2.6], [0.23, 4.64, 6.79], [9.99, 9.24, 10.28], [2.98, 0.85, 5.94], [0.11, 2.16, 8.83], [7.93, 3.78, 2.97], [2.52, 2.56, 2.84], [0.85, 7.57, 3.44], [10.18, 9.83, 7.92], [4.63, 2.33, 4.35], [4.71, 4.11, 1.8], [6.99, 2.08, 4.76], [6.44, 1.15, 7.55], [3.78, 6.7, 3.17], [6.67, 6.24, 2.97], [4.05, 8.34, 6.2], [9.55, 6.01, 2.28], [8.99, 7.39, 7.63], [0.04, 4.29, 0.43]], "O": [[3.15, 7.49, 9.44], [7.11, 8.22, 4.73], [4.58, 6.02, 6.78], [0.11, 2.51, 3.47], [6.62, 6.79, 8.88], [6.52, 3.76, 8.07], [6.49, 1.27, 1.31], [8.23, 2.78, 10.31], [8.07, 0.44, 9.51], [7.38, 5.74, 6.58]], "Si": [[4.21, 2.66, 2.76], [6.14, 5.81, 10.04], [5.52, 2.48, 8.1], [7.8, 4.35, 7.35], [1.34, 9.2, 3.86], [4.24, 3.66, 0.09], [7.33, 7.17, 7.49], [3.53, 2.49, 5.72], [9.97, 10.34, 6.29], [9.58, 9.48, 1.65], [6.87, 9.46, 5.72], [7.04, 7.94, 3.11], [7.9, 1.39, 0.6], [0.7, 5.42, 1.59], [5.04, 5.86, 2.28], [7.65, 1.6, 6.28], [0.03, 1.31, 2.37], [6.61, 10.06, 8.53], [5.19, 0.94, 0.4], [2.49, 1.9, 1.29], [2.1, 6.25, 9.22], [0.91, 2.94, 10.15], [10.23, 2.87, 7.16], [3.97, 8.42, 2.83], [2.17, 6.39, 3.85], [9.94, 0.43, 9.28], [10.05, 8.31, 8.72], [3.87, 9.75, 5.4], [4.19, 4.82, 7.79], [8.76, 4.3, 10.18], [7.92, 5.31, 2.26], [9.91, 5.91, 7.83], [1.86, 4.96, 6.39], [5.12, 8.46, 0.73], [1.48, 3.43, 3.78]]}}, "density": {"method": "The volume that VASP's r²SCAN+rVV10 gave after the learned potential's quench.", "known_error": "It was 4% from the measured density (root mean square) in 45 oxide glasses and dense films.", "g_per_cm3": 2.77}, "thermal_conductivity": {"method": "Calculated by the harmonic theory of Allen and Feldman, in r²SCAN+rVV10 without spin, by our plane-wave PAW DFT code. That relaxed the cell's atoms again at its volume, to 0.003 eV/Å, and found its force constants by perturbation theory, at 500 eV and Γ. They were interpolated to 4×4×4 wavevectors, with the long-ranged forces of the Born charges. A mode's diffusivity sums its couplings to the others by the heat flux, and we gave that sum's delta function a Gaussian's standard deviation of 2 meV, which is four spacings of the lower half of the modes. The modes have Bose–Einstein statistics, and the structure is frozen at every temperature. Anharmonicity, the long free paths of sound waves, any electrons' heat and a film's interfaces are left out.", "known_error": "It usually reads low, and it failed its check on films. For about 55 bulk oxide glasses at room temperature, it gave a median 0.8 of the measured value, and 0.65 to 1.1 for eight in ten. About a quarter of those were measured as diffusivities, which we multiplied by our own heat capacities. For 19 oxide and nitride films the median was 0.8 too, but that range was 0.5 to 1.6, and it predicted the changes between one laboratory's films no better than assuming none. In–Zn and In–Ga–Zn oxides read 0.45 to 0.75, and no oxide of Hf or Zr could be checked. Other temperatures are nearly unchecked, and the cold values can be much lower still, as Si₃N₄'s was at 100 K.", "cautions": ["Some of these results are doubtful; see the notes after them."], "at_300_k_w_per_m_k": 1.25, "along_x_y_and_z_at_300_k_w_per_m_k": [1.3, 1.35, 1.12], "by_temperature_w_per_m_k": {"100 K": 0.45, "150 K": 0.733, "200 K": 0.956, "250 K": 1.13, "300 K": 1.25, "400 K": 1.43, "500 K": 1.53, "600 K": 1.6}, "notes_on_the_results": {"cautions": ["In this cell, halving or doubling the Gaussian changes the value at 100 K by 15%."]}}, "dielectric_response": {"method": "Perturbation theory in r²SCAN+rVV10 by our DFT code, on a shifted 2×2×2 mesh, with the ions' part from the harmonic modes at Γ. One soft mode can dominate that part in a cell.", "known_error": "These weren't themselves checked against measurements. In 356 oxide cells both constants were a median 2% above those of a method in VASP, whose static constant erred by about 25% against measured oxides. That one was 1.6 to 1.8 times too high for five of nine films with much La or Zr, and only 0.4 to 0.6 of the four highest measured constants, those of Nb₂O₅, SrTa₂O₆, LaLuO₃ and a bismuth borate.", "electronic_dielectric_constant": 3.67, "static_dielectric_constant": 7.34, "mean_born_charges_e": {"B": 1.98, "N": -2.32, "O": -1.94, "Si": 3.27}}, "notes_on_the_results": {"caution": ["In this cell, as last relaxed in r²SCAN+rVV10 by our DFT code, boron has only two neighbours within 2 Å at 1 of 6 sites. The learned potential's fast quench often leaves such atoms, which a real glass needn't have. In r²SCAN+rVV10, cells with them typically have a harmonic mode at 1,800 to 2,100 cm⁻¹, which cells without them lack."]}, "run_times": ["r²SCAN+rVV10 relaxation, perturbation theory with a field and Allen–Feldman sums in our DFT code (97 atoms): 308 s on 16 vCPUs (AMD EPYC)."]}